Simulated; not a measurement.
{"formula": "Y2Au6Si3", "space_group": "P-62m", "property": "electric field gradients and quadrupole couplings", "method": {"name": "r²SCAN", "program": "dft", "known_error": "These runs use's own PAW data, which differ from the ground state's."}, "notes": ["The gradients are for atoms at rest. Vzz is the tensor's principal value of largest size. A coupling is the size of eQVzz/h, for the isotope's tabulated quadrupole moment Q (Stone, IAEA, INDC(NDS)-0833, 2021). A site's number counts its element's sites in the structure's order.", "Spin–orbit coupling is left out, which can move the gradients at and beside Au. In our tests it moved some heavy elements' by next to nothing, and Bi's in Bi₂Se₃ by over half."], "caution": "Some of these results are doubtful; see the notes after them.", "values": {"sites": {"Y": {"Vzz_1e21_V_per_m2": 3.99, "asymmetry": 0.0}, "Au1": {"Vzz_1e21_V_per_m2": 9.14, "asymmetry": 0.11, "Vzz_axis": "at right angles to c", "isotope": "197Au", "quadrupole_coupling_size_MHz": 121, "highest_NQR_line_MHz": 60.6}, "Au2": {"Vzz_1e21_V_per_m2": 15.8, "asymmetry": 0.38, "Vzz_axis": "along c", "isotope": "197Au", "quadrupole_coupling_size_MHz": 209, "highest_NQR_line_MHz": 107}, "Si": {"Vzz_1e21_V_per_m2": 1.43, "asymmetry": 0.04}}}, "structure": {"cell": {"a": 7.532, "c": 4.337}, "sites": [["Y", "2c", "1/3", "2/3", 0], ["Au", "3f", 0.218, 0, 0], ["Au", "3g", 0.6723, 0, 0.5], ["Si", "3g", 0.3551, 0, 0.5]], "relaxed_in": "r²SCAN", "starting_structure": "a calculated one from the Alexandria database"}, "ground_state": {"method": "r²SCAN", "program": "dft", "energy_above_hull_meV_per_atom": 0, "magnetic_order": "none"}, "notes_on_the_results": {"notes": ["By Löwdin's projections in the DFT code, Au1's d orbitals hold 9.60 electrons, and dxy + dx²−y² − (dxz + dyz)/2 − dz² is −0.07, with z along the axis of Vzz; Au2's d orbitals hold 9.59 electrons, and dxy + dx²−y² − (dxz + dyz)/2 − dz² is −0.09, with z along the axis of Vzz. These counts move charge from anions to cations, so they compare only between sites with like neighbours, and to about 0.03 electron. A positive imbalance makes Vzz more positive, but uneven p orbitals, which aren't counted, often outweigh it.", "The gradient at Au1 and Au2 is less sure than the known error says. Those of linear gold(I) were 11 to 38% too small, and those of square-planar gold(III) up to 1.9 mm/s off, most of all where the measured one is near zero.", "At Y and Si, a coarser mesh of k-points may change the gradient by up to a quarter, or by 0.04 × 10²¹ V/m² where it is small."]}, "run_times": {"this_property": ["r²SCAN single point with electric field gradients (11 atoms, 1,215 k-points): 87 s on 4 vCPUs (Intel Xeon).", "r²SCAN single point with electric field gradients on a coarser k-mesh as a check (11 atoms, 588 k-points): 56 s on 4 vCPUs (Intel Xeon).", "r²SCAN single point (11 atoms, 588 k-points): 41 s on 4 vCPUs (AMD EPYC).", "Together these used 12 vCPU-minutes."]}}